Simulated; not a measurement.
{"formula": "Sr3Si2B6O16", "space_group": "P-1", "property": "vacancy", "of": {"defect": "Si vacancy", "ends_as": "another defect, in which one B atom has moved into the empty site", "charge": 0}, "method": {"name": "r²SCAN supercell, relaxed in a fixed cell", "program": "dft", "known_error": "In 25 pure metals the vacancy's energy was 0.3 eV from the measured one on average and up to 1.1 eV off, and five vacancies other than O's in compounds with a gap were 0.2 to 1.1 eV too low; no alloy or metallic compound was checked, and of magnetic compounds only two oxides, whose O vacancies were 0.3 and 0.9 eV too high."}, "notes": ["It is in a supercell of 108 atoms that repeats every 10.1 Å.", "In the compound the chemical potential of Si is at most its element's, and wherever it is lower, the vacancy costs less by as much.", "Only the neutral defect was calculated, though in a crystal with a gap a charged one may cost less.", "The remaining notes are on the crystal's structure and ground state.", "The gap in r²SCAN is typically 20 to 30% too narrow, by our tests."], "values": {"formation_energy_with_its_atom_put_in_its_element_eV": 11.61, "the_same_with_no_atom_moved_eV": 15.25, "element_as": "Si (space group Fd-3m)", "change_of_net_moment_muB": 0.0}, "structure": {"cell": {"a": 4.943, "b": 7.312, "c": 8.329, "alpha": 76.55, "beta": 77.62, "gamma": 89.26}, "sites": [["Sr", "1a", 0, 0, 0], ["Sr", "2i", 0.0981, 0.5931, 0.7495], ["Si", "2i", 0.2894, 0.1855, 0.5538], ["B", "2i", 0.2775, 0.7434, 0.3068], ["B", "2i", 0.4667, 0.0867, 0.246], ["B", "2i", 0.4659, 0.3121, 0.9624], ["O", "2i", 0.0243, 0.3008, 0.6222], ["O", "2i", 0.1903, 0.3229, 0.9865], ["O", "2i", 0.2757, 0.1775, 0.363], ["O", "2i", 0.2866, 0.9794, 0.6822], ["O", "2i", 0.3332, 0.9352, 0.2039], ["O", "2i", 0.3628, 0.6109, 0.1963], ["O", "2i", 0.403, 0.7723, 0.909], ["O", "2i", 0.4226, 0.7069, 0.4483]], "relaxed_in": "r²SCAN", "starting_structure": "a guess, made by putting other elements into another crystal's structure, and relaxing or resizing it with learned potentials"}, "ground_state": {"method": "r²SCAN", "program": "dft", "energy_above_hull_meV_per_atom": 0, "magnetic_order": "none"}, "notes_on_the_results": {"notes": ["Relaxing moves the nearest atoms: 4 O by 0.03 to 0.17 Å inwards. One B atom has left its own site and ends in the empty one. The distances that shorten by 0.4 Å or more, to under 3.6 Å, are 1 B–O from 5.58 to 1.48 Å, 1 B–O from 3.38 to 1.50 Å, 2 B–O from 3.96 to 1.50 Å, 2 O–O from 2.39 to 1.45 Å, 1 B–Sr from 6.97 to 3.50 Å, 1 B–Sr from 5.74 to 3.56 Å and 13 more, which may include new bonds. Further out, 1 B and 1 O move by 1.1 to 4.0 Å.", "The crystal's gap in r²SCAN is 6.52 eV, and the vacancy leaves 4.0 electrons in it, about 0.4 eV above the valence band, and 2.0 empty states in it, about 4.5 eV above the valence band, and 2.0 empty states in it, about 6.1 eV above the valence band. Further filled levels lie up to about 0.1 eV above the valence band.", "A learned potential (PET-OMat) gave DFT its first guess. It also pushed the atoms around this vacancy to look for other minima, and the lowest that it reached in that way led DFT to a higher form. Ten further starting structures for DFT had a new bond or two between the vacancy's anions, or one anion moved into the empty site. Those gave no clearly lower form. The potential also relaxed nearby atoms of other elements into the empty site. Only its lowest result was a further starting structure for DFT, with one B moved in from 4.0 Å away, though the nearest B lies at 2.7 Å. That led to the lowest form. A form with the site still empty could persist behind a barrier, which wasn't calculated. Such a search can miss a still lower form. Also relaxed: the same site from a starting structure with bonded anions, 1.76 eV higher (its largest move is O's 1.73 Å, its shortest new contact is O–O at 1.44 Å and its highest filled level lies about 1.4 eV above the valence band); the same site from a starting structure with an anion in the empty site, 1.81 eV higher (its largest move is O's 1.58 Å, its shortest new contact is O–O at 1.42 Å and its highest filled level lies about 1.6 eV above the valence band); the same site from a pushed guess, 1.82 eV higher (its largest move is O's 0.75 Å, its shortest new contact is O–O at 1.47 Å and its highest filled level lies about 0.8 eV above the valence band); the same site from a starting structure with an anion in the empty site, 1.89 eV higher; the same site from a starting structure with an anion in the empty site, 2.14 eV higher; the same site from a starting structure with bonded anions, 2.23 eV higher; the same site from a starting structure with an anion in the empty site, 2.24 eV higher; the same site from a starting structure with bonded anions, 2.40 eV higher; the same site from a starting structure with bonded anions, 3.49 eV higher. Part of that comparison is only on the relaxation's coarser k-points."]}, "run_times": {"this_property": ["The learned potential PET-OMat, relaxations of a supercell with a vacancy (107 atoms, 1 defect position): 3.0 min on 16 vCPUs (AMD EPYC).", "r²SCAN relaxation in a fixed cell, 15 runs (107 atoms, 8 k-points): from 60 s (10 steps) to 2.3 min (spin-polarised, 11 steps) on 16 vCPUs (AMD EPYC), summing to 24 min.", "r²SCAN single point, 34 runs: from 12 s (27 atoms, 72 k-points) to 1.9 min (107 atoms, 8 k-points, spin-polarised) on 16 vCPUs (AMD EPYC), summing to 27 min.", "r²SCAN single point (27 atoms, 32 k-points): 14 s on 4 vCPUs (AMD EPYC).", "r²SCAN relaxation in a fixed cell, 2 runs (8 k-points): 2.0 min (108 atoms, 6 steps) and 3.9 min (107 atoms, 10 steps) on 16 vCPUs (Intel Xeon).", "r²SCAN single point, 4 runs (107 atoms): from 1.8 min to 10 min (both of those: 8 k-points, spin-polarised) on 4 vCPUs (Intel Xeon), summing to 32 min.", "Together these used 18 vCPU-hours.", "Its runs, timed or not, include those on the perfect crystal, but not any shared ones behind its element's energy.", "Besides those, the learned potential PET-OMat, relaxations with an atom of another element moved into the empty site: 26 min on 16 vCPUs (AMD EPYC), for 64 vacancies at once."]}}